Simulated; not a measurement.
{"formula": "Ba4IrAu", "space_group": "C2/c", "property": "magnetic ground state among collinear orders", "method": {"name": "r²SCAN+rVV10", "program": "dft", "known_error": "On metals with no moment on V to Ni or in an f shell in our tests, it told rightly whether a magnet has a net moment or is an antiferromagnet in 4 of 7, gave moments to 7 of 18 that have no magnetic order, and made weak magnets' moments several times too large. Its competing phases and elements may have used any of our builds. Put on one zero, their energies agreed within 0.13 meV per atom in nine of ten, but about one magnetic run in fifty ended in another state."}, "notes": ["The moments are spins alone, and a site's is that within a sphere whose radius is about 0.4 of its atom's shortest bond.", "The values with spin–orbit coupling rest on a further run, with no atom moved and the spins started along c. All the others leave it out.", "r²SCAN+rVV10 can give a metal moments that are too large, or that the real one lacks, and can choose the wrong order."], "caution": "Some of these results are doubtful; see the notes after them.", "values": {"magnetic_order": "ferromagnetic", "kind_of_order_is_decided_in_this_method": false, "net_moment_μB_per_formula_unit": 0.46, "magnetisation_T": 0.02, "site_moments_μB": {"Ir": 0.03}, "spin_polarisation_at_fermi_level_percent": -13, "with_spin_orbit": {"net_spin_moment_μB_per_formula_unit": 0.48}, "without_it_on_the_same_k_points": {"net_spin_moment_μB_per_formula_unit": 0.49}, "list_of_orders": [{"order": "parallel spins", "energy_meV_per_magnetic_atom": 0}, {"order": "no moments", "energy_meV_per_magnetic_atom": 31}]}, "structure": {"cell": {"a": 9.314, "b": 17.881, "c": 7.809, "beta": 125.83}, "sites": [["Ba", "8f", 0.2308, 0.184, 0.2483], ["Ba", "8f", 0.2302, 0.0521, 0.7295], ["Ir", "4e", 0, 0.0767, 0.25], ["Au", "4e", 0, 0.5714, 0.25]], "relaxed_in": "r²SCAN+rVV10", "starting_structure": "a calculated one from the Alexandria database"}, "ground_state": {"method": "r²SCAN+rVV10", "program": "dft", "energy_above_hull_meV_per_atom": 43}, "notes_on_the_results": {"notes": ["A rougher run with slight opposed spins ended close enough in energy to parallel spins that those may not be the lowest, so the kind of order isn't decided.", "By their coarse meshes of k-points, the list's energies can be several meV off.", "The polarisation is averaged over about 0.1 eV, and is negative since it favours the minority spin.", "This is the lowest state found from six collinear starts. The list's distances and energies, per Ir, are from rougher runs with fewer k-points, on the structure relaxed from parallel spins. With the two compared states relaxed and with the full k-points, the best other state lies 23 meV per Ir higher. Most of the moment lies outside the spheres of the atoms that count as magnetic, so these energies aren't couplings between those atoms' spins. One rougher run, whose opposed spins are slight within the atomic spheres, ended 7.5 meV per Ir above parallel spins, and isn't counted among the other states. So parallel spins may lead by less or not at all."]}}